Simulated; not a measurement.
{"material": "amorphous SiO₂/largely crystalline HfO₂ with an oxide layer of 75% Ga and 25% C", "family": "dipole layers between amorphous silica and largely crystalline hafnia", "design": {"dopant": "C", "codopant": "Ga", "share": 75}, "added_cations_1e14_per_cm2": {"C": 1.81, "Ga": 5.44}, "method": "Learned potentials made this structure. NEP89 quenched the two films, and PET-MAD relaxed them, and then, with every mass set to 25 u, melted the middle of the stack at 5000 K, held it at 3200 K for 4.5 ps, cooled it to 1400 K in 9 ps and then to 100 K, and relaxed it. r²SCAN at 500 eV (PAW, Γ point, dipole correction) then relaxed it for up to 12 steps, towards 0.12 eV/Å. Atoms tagged 0 stayed where the potentials put them, and those tagged 2 moved as one body. The undoped stacks' and crystalline oxides' values were calculated beforehand in the DFT code, with the same PAW files. A threshold shift is the vacuum step of a blank, which is the same stack with a layer of HfO₂, less this stack's. In trials with C alone, no chain of bonds joined the silica to the hafnia in 12 of 16 cells. The shift of such a cell is that of two separate faces with the oxide between them, and not of a bonded gate stack. About half of the carbon was free CO₂.", "check_against_measurements": "This method missed its check: for six elements, differences between mean shifts were 0.32 V off, where 0.25 was allowed and predicting no change gives 0.44. That supports a large change's direction, and not its size. The other quantities are unchecked. No measured shift was compared for C. No measured shift was compared for Ga.", "limits": "There is no silicon channel, gate metal or fixed charge, and the layer was put at the interface by hand. The potentials have no explicit long-range electrostatics. PET-MAD's energies favour large dipoles more than r²SCAN's do, so it probably exaggerates differences between layers. The slab's free faces can set its gap. The melt's height is fixed by an assumed volume for each oxide, which the added thickness mostly repeats.", "note": "This is one small glass. Its step scatters from glass to glass by 0.6 to 1.2 V, depending on the layer, so only the mean of many is a prediction. A state's shares are as the DFT code divides it among the atoms, and another division would give other shares.", "zero_of_the_shifts": "The blank only adds HfO₂ to HfO₂, which should shift nothing, yet its vacuum step lies 0.26 ± 0.05 V from that of the stack with no layer, for an unknown cause. So the zero of these shifts is unsure by about that much, and those from the blank were mostly more negative than the measured ones.", "threshold_shift_of_all_cells_V": {"mean": 0.051, "standard_error": 0.082, "cells": 126, "mean_from_the_stack_with_no_layer": 0.314}, "r2SCAN": {"vacuum_step_hafnia_less_silica_eV": 0.12, "slab_gap_eV": 3.095, "highest_filled_state_shares": {"Si": 0.0, "O": 0.93, "Hf": 0.03, "Ga": 0.03, "C": 0.0}, "lowest_empty_state_shares": {"Si": 0.42, "O": 0.55, "Hf": 0.0, "Ga": 0.01, "C": 0.01}, "threshold_shift_V": -1.524, "largest_force_left_eV_per_angstrom": 0.079, "dopants": {"C": {"effective_coordination_number": 2.0, "oxygen_bond_angstrom": 1.16, "share_of_its_oxygens_on_Si": 0.0, "share_of_its_oxygens_on_Hf": 0.0}, "Ga": {"effective_coordination_number": 4.26, "oxygen_bond_angstrom": 1.869, "share_of_its_oxygens_on_Si": 0.27, "share_of_its_oxygens_on_Hf": 0.68}}, "Si_O_Si_bridges": 44, "oxygens_on_one_Si": 7, "O_O_bonds": 0}, "structure_from_the_learned_potentials": {"cell_angstrom": [10.5, 10.5, 29.0], "elements": "Si O Si O O Si Si O Si O O O O Si O Si O O O O Si O Si O O Si Si Si O O O O Si O O Si O O O Si O O O Si O Si O O O O O O O Si Si O O O O O O O Si Si Si O Si O O Si O O O Hf O O O Hf Hf O Hf O O O O O O O O O O Hf O O O Hf O O O Hf O O O O O Hf O O O Hf O Hf O Hf Hf O Hf O O O O O Hf Hf O Hf Hf O O O Hf O Hf Hf O O Hf O O O Hf O Hf Hf O O O O O Ga O O O O O O Ga Ga Ga O C Ga Ga C O", "tags": "000011000110111111111010000111101010110101001101010011001110000000001100122111212212122122211111112122112221221221221211122211112212211221222111111111111111111111111", "positions_angstrom": [[4.75, 7.036, 8.641], [2.42, 5.132, 5.895], [0.911, 1.338, 6.16], [9.968, 1.146, 5.391], [9.086, 3.717, 10.912], [7.222, 5.578, 9.283], [4.015, 5.354, 6.273], [6.361, 6.863, 8.851], [9.177, 10.267, 5.824], [10.341, 7.881, 10.007], [6.003, 10.222, 11.522], [8.077, 5.046, 7.994], [10.234, 5.984, 11.925], [4.567, 0.3, 11.121], [5.465, 2.515, 14.412], [0.351, 7.425, 11.526], [3.331, 4.557, 10.142], [9.435, 8.179, 19.32], [4.587, 0.848, 9.558], [2.198, 8.735, 9.314], [1.839, 4.635, 9.412], [4.184, 5.686, 7.882], [2.987, 8.271, 10.658], [8.884, 2.545, 8.106], [4.571, 6.675, 5.485], [6.017, 2.934, 6.248], [1.333, 4.062, 6.489], [7.401, 0.518, 11.236], [1.996, 7.363, 11.554], [1.006, 6.04, 17.836], [3.505, 9.611, 11.362], [9.097, 10.41, 7.464], [8.854, 5.116, 11.709], [2.568, 8.235, 5.504], [4.269, 1.55, 12.079], [8.727, 3.839, 7.133], [0.153, 2.138, 12.35], [7.153, 1.082, 9.686], [7.56, 3.459, 6.043], [9.081, 9.275, 12.886], [10.188, 4.301, 6.495], [2.938, 2.928, 13.759], [1.618, 2.688, 5.654], [0.97, 7.788, 8.857], [1.438, 6.174, 9.066], [10.323, 2.656, 10.874], [4.386, 8.223, 7.581], [8.054, 4.85, 13.07], [6.209, 0.022, 7.5], [9.975, 1.31, 9.958], [0.701, 8.116, 7.322], [10.209, 9.089, 5.304], [1.018, 3.646, 10.364], [4.751, 4.401, 10.75], [6.171, 10.5, 5.87], [0.667, 1.459, 7.76], [8.023, 5.982, 10.6], [6.034, 4.514, 9.855], [4.187, 7.277, 10.136], [5.818, 1.536, 5.408], [7.659, 10.104, 5.294], [1.819, 3.884, 8.01], [4.148, 8.184, 5.958], [5.887, 1.155, 8.61], [1.2, 8.951, 6.018], [4.926, 4.071, 5.855], [9.696, 1.158, 8.35], [5.078, 9.391, 5.369], [9.344, 10.432, 14.006], [4.42, 2.697, 13.208], [1.77, 10.483, 6.03], [5.759, 2.565, 7.819], [1.607, 7.834, 20.081], [4.272, 2.539, 23.282], [0.272, 9.542, 21.693], [3.618, 5.745, 18.598], [7.608, 0.983, 16.109], [2.63, 9.548, 19.411], [6.938, 7.788, 22.179], [1.217, 7.826, 15.366], [4.275, 6.037, 23.281], [3.129, 0.789, 23.704], [4.335, 0.353, 19.339], [5.571, 7.787, 23.651], [6.043, 2.701, 17.819], [0.274, 6.041, 21.693], [5.523, 9.541, 21.695], [6.325, 5.984, 18.203], [0.32, 4.288, 23.648], [8.048, 2.538, 21.89], [8.051, 6.039, 21.888], [0.108, 6.487, 19.529], [6.742, 7.792, 20.076], [7.104, 9.438, 18.214], [9.374, 8.294, 16.585], [5.09, 6.438, 19.649], [9.509, 5.85, 15.272], [8.86, 5.756, 18.654], [8.379, 4.289, 23.701], [7.498, 4.257, 18.274], [5.52, 2.54, 21.695], [3.131, 7.79, 23.703], [9.744, 0.16, 17.688], [9.1, 2.95, 18.248], [0.269, 2.538, 21.69], [9.524, 2.538, 23.278], [3.128, 4.289, 23.706], [0.019, 8.609, 12.538], [5.57, 4.288, 23.651], [9.527, 9.538, 23.282], [3.524, 3.158, 19.31], [9.524, 6.038, 23.278], [0.322, 0.79, 23.65], [2.41, 4.346, 18.117], [1.687, 4.289, 22.177], [2.801, 9.54, 21.891], [2.068, 2.728, 15.487], [5.523, 6.038, 21.694], [1.881, 9.464, 17.652], [1.1, 4.31, 19.866], [0.877, 0.982, 15.611], [8.381, 0.791, 23.706], [4.274, 9.539, 23.28], [6.937, 0.789, 22.18], [4.304, 8.29, 19.419], [9.778, 1.863, 16.704], [8.685, 10.06, 19.419], [9.446, 1.126, 20.188], [2.798, 2.54, 21.892], [2.802, 6.038, 21.891], [0.352, 2.306, 19.601], [5.571, 0.79, 23.652], [1.687, 0.788, 22.176], [7.768, 7.493, 17.968], [1.032, 2.604, 17.589], [8.049, 9.539, 21.897], [1.689, 7.789, 22.177], [1.658, 0.799, 20.032], [8.38, 7.786, 23.705], [0.322, 7.79, 23.649], [6.937, 4.289, 22.177], [6.56, 4.064, 20.034], [5.174, 2.23, 19.577], [0.539, 9.433, 16.257], [5.874, 10.044, 15.589], [9.331, 2.778, 14.87], [4.713, 5.401, 15.2], [5.164, 6.922, 13.511], [7.175, 4.148, 16.124], [8.428, 4.428, 14.792], [8.158, 8.126, 13.511], [3.647, 3.141, 16.584], [7.063, 7.189, 16.153], [4.902, 4.017, 12.259], [6.844, 0.63, 20.086], [1.539, 4.56, 15.832], [9.223, 1.656, 13.355], [0.704, 6.207, 15.988], [5.475, 3.264, 16.103], [7.702, 1.679, 12.307], [6.746, 0.233, 15.868], [8.496, 7.456, 15.136], [5.731, 9.561, 19.639], [4.966, 6.18, 14.37], [8.519, 9.862, 11.469]]}, "structure_after_r2SCAN": {"cell_angstrom": [10.5, 10.5, 29.0], "elements": "Si O Si O O Si Si O Si O O O O Si O Si O O O O Si O Si O O Si Si Si O O O O Si O O Si O O O Si O O O Si O Si O O O O O O O Si Si O O O O O O O Si Si Si O Si O O Si O O O Hf O O O Hf Hf O Hf O O O O O O O O O O Hf O O O Hf O O O Hf O O O O O Hf O O O Hf O Hf O Hf Hf O Hf O O O O O Hf Hf O Hf Hf O O O Hf O Hf Hf O O Hf O O O Hf O Hf Hf O O O O O Ga O O O O O O Ga Ga Ga O C Ga Ga C O", "tags": "000011000110111111111010000111101010110101001101010011001110000000001100122111212212122122211111112122112221221221221211122211112212211221222111111111111111111111111", "positions_angstrom": [[4.75, 7.036, 8.641], [2.42, 5.132, 5.895], [0.911, 1.338, 6.16], [9.968, 1.146, 5.391], [9.08, 3.768, 10.889], [7.227, 5.588, 9.271], [4.015, 5.354, 6.273], [6.361, 6.863, 8.851], [9.177, 10.267, 5.824], [10.328, 7.897, 9.982], [5.882, 10.402, 11.588], [8.077, 5.046, 7.994], [10.204, 6.016, 11.946], [4.447, 0.404, 11.096], [5.02, 2.575, 14.368], [0.302, 7.46, 11.518], [3.324, 4.579, 10.08], [8.782, 8.526, 19.15], [4.553, 0.856, 9.509], [2.202, 8.73, 9.293], [1.814, 4.628, 9.416], [4.184, 5.686, 7.882], [2.97, 8.297, 10.66], [8.884, 2.545, 8.106], [4.571, 6.675, 5.485], [6.017, 2.934, 6.248], [1.333, 4.062, 6.489], [7.304, 0.614, 11.247], [1.949, 7.423, 11.558], [0.395, 6.334, 17.647], [3.448, 9.662, 11.334], [9.097, 10.41, 7.464], [8.814, 5.181, 11.655], [2.568, 8.235, 5.504], [3.999, 1.695, 11.944], [8.727, 3.839, 7.133], [0.046, 2.163, 12.39], [7.12, 1.13, 9.685], [7.56, 3.459, 6.043], [8.933, 9.289, 12.794], [10.188, 4.301, 6.495], [2.562, 3.115, 13.583], [1.618, 2.688, 5.654], [0.97, 7.788, 8.857], [1.412, 6.168, 9.064], [10.288, 2.673, 10.895], [4.386, 8.223, 7.581], [7.812, 4.978, 12.87], [6.209, 0.022, 7.5], [9.971, 1.333, 9.958], [0.701, 8.116, 7.322], [10.209, 9.089, 5.304], [1.016, 3.63, 10.38], [4.716, 4.452, 10.751], [6.171, 10.5, 5.87], [0.667, 1.459, 7.76], [8.109, 6.07, 10.491], [6.043, 4.557, 9.918], [4.173, 7.298, 10.134], [5.818, 1.536, 5.408], [7.659, 10.104, 5.294], [1.819, 3.884, 8.01], [4.148, 8.184, 5.958], [5.887, 1.155, 8.61], [1.2, 8.951, 6.018], [4.926, 4.071, 5.855], [9.696, 1.158, 8.35], [5.078, 9.391, 5.369], [9.175, 10.412, 13.974], [4.055, 2.816, 13.12], [1.77, 10.483, 6.03], [5.759, 2.565, 7.819], [0.954, 8.204, 19.861], [3.602, 2.907, 23.074], [-0.398, 9.91, 21.486], [3.02, 6.117, 18.323], [7.084, 1.179, 15.784], [1.979, 9.907, 19.179], [6.268, 8.156, 21.971], [0.592, 8.102, 15.171], [3.604, 6.405, 23.073], [2.459, 1.157, 23.496], [3.687, 0.716, 19.104], [4.901, 8.155, 23.443], [5.512, 2.984, 17.665], [-0.396, 6.409, 21.485], [4.852, 9.909, 21.487], [5.711, 6.318, 17.994], [-0.351, 4.656, 23.44], [7.378, 2.906, 21.682], [7.38, 6.407, 21.68], [-0.518, 6.841, 19.329], [6.081, 8.152, 19.854], [6.485, 9.792, 18.002], [8.782, 8.539, 16.44], [4.454, 6.788, 19.427], [8.93, 6.036, 15.21], [8.244, 6.109, 18.458], [7.708, 4.657, 23.493], [6.902, 4.612, 18.086], [4.849, 2.908, 21.487], [2.46, 8.158, 23.495], [9.125, 0.457, 17.463], [8.542, 3.341, 18.044], [-0.401, 2.906, 21.483], [8.854, 2.906, 23.07], [2.458, 4.657, 23.498], [-0.114, 8.665, 12.462], [4.9, 4.656, 23.443], [8.856, 9.906, 23.074], [2.94, 3.544, 19.138], [8.853, 6.406, 23.07], [-0.348, 1.158, 23.442], [1.825, 4.686, 17.933], [1.017, 4.657, 21.97], [2.13, 9.908, 21.683], [1.557, 3.029, 15.277], [4.852, 6.406, 21.486], [1.244, 9.816, 17.417], [0.505, 4.68, 19.689], [0.334, 1.33, 15.423], [7.71, 1.159, 23.498], [3.604, 9.907, 23.072], [6.267, 1.157, 21.972], [3.654, 8.643, 19.198], [9.262, 2.194, 16.582], [8.048, 10.415, 19.229], [8.793, 1.509, 19.946], [2.127, 2.908, 21.685], [2.131, 6.406, 21.683], [-0.268, 2.681, 19.427], [4.9, 1.158, 23.445], [1.016, 1.156, 21.968], [7.133, 7.84, 17.779], [0.496, 2.937, 17.42], [7.379, 9.907, 21.689], [1.019, 8.157, 21.969], [1.012, 1.153, 19.821], [7.71, 8.154, 23.497], [-0.349, 8.158, 23.441], [6.266, 4.657, 21.969], [5.942, 4.42, 19.825], [4.557, 2.569, 19.395], [-0.109, 9.729, 16.007], [5.314, 10.267, 15.283], [8.873, 2.995, 14.724], [4.131, 5.781, 15.068], [4.636, 7.38, 13.464], [6.605, 4.427, 15.91], [7.919, 4.606, 14.633], [7.931, 8.159, 13.294], [3.116, 3.433, 16.395], [6.438, 7.549, 15.93], [4.726, 4.127, 12.276], [6.191, 0.98, 19.882], [1.027, 4.862, 15.59], [9.099, 1.698, 13.389], [0.146, 6.476, 15.81], [4.947, 3.468, 15.973], [7.621, 1.775, 12.296], [6.198, 0.448, 15.558], [7.946, 7.641, 15.009], [5.076, 9.918, 19.414], [4.412, 6.604, 14.294], [8.417, 9.956, 11.404]]}, "run_times": ["melt and quench of 2 cells with the learned potential PET-MAD, 64 runs (165 atoms): 2,053 to 5,381 s each on 4 vCPUs (AMD EPYC, Intel Xeon).", "r²SCAN relaxation, 126 runs (165 atoms): 139 to 1,157 s each on 16 vCPUs (AMD EPYC, Intel Xeon).", "HSE06 single point, 4 runs (165 atoms): 400 to 751 s each on 16 vCPUs (AMD EPYC, Intel Xeon)."]}